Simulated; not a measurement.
{"formula": "Zr2V2C3", "space_group": "C2/m", "property": "surface energy and work function", "of": {"face": "(1 0 0)", "termination": "half a plane of C, with Zr at 1.15 Å beneath it as cut"}, "method": {"name": "r²SCAN on a slab", "program": "dft", "known_error": "In our r²SCAN tests, work functions were 0.2 eV too low on average and up to 0.7 (37 faces of 16 crystals), and five elements' mean surface energies within 21% of measurement; compounds' are untested."}, "notes": ["The surface stress is rough: in our test on one face of a metal, it went from 0.8 to 1.9 N/m with the mesh and the thickness.", "The cut leaves half of one plane on each side, and a face that ends in a whole plane can have very different values.", "The cut breaks 23.7 Zr–V (3.15 Å), 11.9 Zr–C (2.33 Å), 11.9 Zr–Zr (3.41 to 3.63 Å) and 5.9 V–C (2.01 Å) bonds per nm², for the two new faces together.", "The slab is bare and stoichiometric. A learned potential (PET-OMat) chose its cut and starting positions, from which r²SCAN relaxed it. A reconstruction may have been missed, and no other thickness was tried."], "values": {"surface_energy_J_per_m2": 3.07, "work_function_eV": 4.7, "tensile_surface_stress_averaged_over_directions_N_per_m": -0.5, "outer_atoms_move_out_from_slab_middle_A": {"C": -0.21}}, "structure": {"cell": {"a": 10.905, "b": 3.175, "c": 5.309, "beta": 108.89}, "sites": [["Zr", "4i", 0.3882, 0, 0.162], ["V", "4i", 0.1519, 0, 0.3388], ["C", "2a", 0, 0, 0], ["C", "4i", 0.2476, 0, 0.7356]], "relaxed_in": "r²SCAN", "starting_structure": "a calculated one, made by putting other elements into a structure from the Materials Project or the Crystallography Open Database and relaxing it with the learned potential PET-OMat", "slab": {"atoms": 42, "thickness_A": 15.5, "surface_cell": {"a": 5.31, "b": 6.35, "gamma": 90.0}}}, "ground_state": {"method": "r²SCAN", "program": "dft", "energy_above_hull_meV_per_atom": 4, "magnetic_order": "none"}, "notes_on_the_results": {"notes": ["Another cut of this face gives 3.2 J/m², as the mean of its two sides."]}, "run_times": {"this_property": ["The learned potential PET-OMat, first guess at the structure, which DFT may not use (7 atoms): 13 s on 4 vCPUs (AMD EPYC).", "The learned potential PET-OMat, screening and relaxations of candidate slabs, 3 runs (at most 112 atoms): from 32 s (1 face) to 3.5 min (15 faces) on 16 vCPUs, summing to 4.8 min.", "r²SCAN relaxation in a fixed cell, 4 runs (cell with vacuum): from 27 s (21 atoms, 84 k-points, 5 steps) to 47 s (42 atoms, 42 k-points, 5 steps) on 16 vCPUs (AMD EPYC), summing to 2.5 min.", "r²SCAN single point, 3 runs: from 42 s (7 atoms, 2,340 k-points) to 4.8 min (35 atoms, 81 k-points, cell with vacuum) on 4 vCPUs, summing to 6.3 min.", "r²SCAN single point, 5 runs: from 28 s (21 atoms, 198 k-points, cell with vacuum) to 71 s (42 atoms, 99 k-points, cell with vacuum) on 16 vCPUs (AMD EPYC), summing to 3.3 min.", "Together these used 3.3 vCPU-hours.", "These runs were for 4 cuts of its faces together."]}}